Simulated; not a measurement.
{"formula": "La2Si2O7", "space_group": "P2_1/c", "property": "point defect", "of": {"defect": "Si vacancy", "site": ["Si", "4e", 0.2945, 0.7431, 0.028]}, "method": {"name": "r²SCAN supercell at one k-point, searched from several starting structures in PBEsol, corrected for its size, and set against HSE06's band edges", "program": "VASP 6.6.1, with our DFT code for the band edges and the permittivity, and pydefect 0.10.1 for the correction", "known_error": "This sort of defect wasn't checked systematically, but donors' levels deeper than 0.1 eV were 0.4 eV from measured ones on average, and anion vacancies' 0.6 eV; formation energies were 0.5 eV off for Schottky and Frenkel pairs, nearly all in halides, and a like calculation of neutral oxygen vacancies was 0.8 eV off."}, "notes": ["Only the nearest neighbours are listed, so longer bonds may be left out.", "The remaining notes are on the crystal's structure and ground state.", "The gap in r²SCAN is typically 20 to 30% too narrow, by our tests."], "caution": "Some of these results are doubtful; see the notes after them.", "values": {"stable_charges": null, "transition_levels": null, "formation_energy_with_fermi_level_at_valence_band_top_eV": null, "formation_energy_with_fermi_level_in_mid_gap_eV": null}, "structure": {"cell": {"a": 5.444, "b": 8.794, "c": 14.23, "beta": 112.09}, "sites": [["La", "4e", 0.0201, 0.189, 0.2673], ["La", "4e", 0.346, 0.1097, 0.5891], ["Si", "4e", 0.2945, 0.7431, 0.028], ["Si", "4e", 0.4113, 0.5094, 0.6795], ["O", "4e", 0.0754, 0.6529, 0.0598], ["O", "4e", 0.2277, 0.7339, 0.9077], ["O", "4e", 0.2462, 0.5856, 0.7417], ["O", "4e", 0.2738, 0.035, 0.7538], ["O", "4e", 0.3345, 0.1683, 0.1734], ["O", "4e", 0.3315, 0.5821, 0.5668], ["O", "4e", 0.4294, 0.1445, 0.4208]], "relaxed_in": "r²SCAN", "starting_structure": "a calculated one from the Materials Project"}, "ground_state": {"method": "r²SCAN", "program": "our DFT code", "energy_above_hull_meV_per_atom": 5, "magnetic_order": "none"}, "notes_on_the_results": {"notes": ["Charges from +4 to −4 were calculated, in a supercell of 88 atoms whose images lie 10.3 Å apart. There, at one mean-value k-point, away from Γ, VASP relaxed 71 defect structures with PBEsol, and then, with r²SCAN, the best at each charge that the defect held. A relaxation stops, often at its first step in the second functional, once it is predicted to gain under 4 meV more in the first or 8 meV in the second, and that gain is counted. One that runs out of steps may have up to 50 meV left. The size correction (after Kumagai and Oba) uses a static permittivity of 11.0 to 17.1 by axis. Of two sites it is on the one that is lowest at a charge of −4, by 1.37 eV in PBEsol. Its other charges were started only there, and on another site its levels may differ.", "The band edges are HSE06's, by our DFT code, 6.9 eV apart. Aligned by the mean electrostatic potential, HSE06's valence-band top lies 0.77 eV below r²SCAN's, and its conduction-band bottom 0.57 eV above r²SCAN's, whose gap is 5.60 eV with the supercell's settings. Unless it is said below, a deep level stays put while those edges move, so its depth changes by that edge's shift.", "The defect's levels aren't settled, since at a charge of 0 and −1 a run didn't finish or didn't settle.", "The study goes on without counting those runs of the defect, so none of the numbers below is settled. As the Fermi level rises through the gap, the defect's charge goes from +3 to +2, then +1, then 0, then −1, then −2, then −4. (+3/+2) lies 0.84 eV above the valence-band top and 6.10 eV below the conduction-band bottom. (+2/+1) lies 1.51 eV above the valence-band top and 5.43 eV below the conduction-band bottom. (+1/0) lies 2.20 eV above the valence-band top and 4.74 eV below the conduction-band bottom. (0/−1) lies 2.54 eV above the valence-band top and 4.40 eV below the conduction-band bottom. (−1/−2) lies 2.70 eV above the valence-band top and 4.24 eV below the conduction-band bottom. (−2/−4) lies 3.03 eV above the valence-band top and 3.91 eV below the conduction-band bottom. It takes more than one electron at once (negative U), and there the charge −3 lies 0.21 eV higher.", "At a charge of −4, one O atom nearby moves 1.1 Å, and then has 1 Si at 1.59 Å, while 2 other O atoms move 0.6 to 0.8 Å away from the site. At a charge of −2, one O atom nearby moves 1.2 Å, and then has 1 O at 1.50 Å, while 2 other O atoms move 0.9 to 1.2 Å. At a charge of −1, with one unpaired electron and 81% of the atoms' spin on two O, one O atom nearby moves 1.0 Å, and then has 1 Si at 1.60 Å, while 3 other O atoms move 0.7 to 1.0 Å, and two O have formed a bond of 1.37 Å. At a charge of 0, one O atom nearby moves 2.0 Å, into the empty site, and then has 2 O at 1.43 to 1.51 Å. At a charge of +1, with one unpaired electron and 89% of the atoms' spin on two O, one O atom nearby moves 1.4 Å, and then has 1 O at 1.48 Å, while one other O atom moves 1.2 Å, and 4 atoms have between them formed 2 O–O bonds of 1.35 to 1.48 Å.", "Formation energy, not settled: 2.77 eV with the Fermi level in mid-gap (0.78 eV at the valence-band top and −11.11 eV at the conduction-band bottom), under the conditions of growth that favour the defect most, with a chemical potential, counted from the element at 0 K, of −7.31 eV for Si, in equilibrium with O₂ gas at 1000 K and 1 bar and solid La₂SiO₅ from the Materials Project. Under the conditions that favour it least, it costs 7.31 eV more. Where the energy is below zero, the defect would form until it had moved the Fermi level.", "At a charge of −2 the defect can capture an electron from the conduction-band bottom, which frees 3.70 eV. Its luminescence isn't settled, since its levels aren't, so these numbers are only for information. The atoms then move, by 7.3 amu^½ Å in mass-weighted distance, and give 3.83 eV to phonons, which is more than that, so it gives off no light. Of that relaxation, 0.34 eV is the correction for the cell's size, mostly for the ions' polarisation beyond it. The motion and its forces are only those within the cell. By the forces that set off that motion, the phonons' mean energy is 30 meV, and so the Huang–Rhys factor is 127. The two states' parabolas cross 0.00 eV up, which is the classical barrier to capture without light. Any error in HSE06's gap passes into these energies. This capture is at the level (−2/−3), 3.24 eV above the valence-band top and 3.70 eV below the conduction-band bottom. That isn't among the levels above, since the state at a charge of −3 misses being stable by 0.21 eV where it comes nearest. In that state, with one unpaired electron and 80% of the atoms' spin on one O, one O atom nearby moves 1.1 Å, and then has 1 Si at 1.59 Å, while 2 other O atoms move 0.8 Å.", "At a charge of +4, +2, +1, 0, −1 and −2 at least one starting structure didn't settle, or rearranged the whole cell, and is left out. At a charge of −2 or above, the vacancy's holes can bond the anions around it in many ways. So further starting structures brought those anions together, or moved one towards the empty site. The most promising new structures, if any, were also relaxed in r²SCAN, and count where it finds them clearly lower. A still lower one isn't ruled out. Much of the conduction-band bottom lies on La, whose 4f levels r²SCAN misplaces, so the defect's levels are less sure than usual.", "The remaining notes are on the crystal's structure and ground state.", "The crystal lies 5 meV per atom above another structure of this formula, in space group P4_1."]}, "run_times": {"this_property": ["Our DFT code, r²SCAN single point (44 atoms, 20 k-points): 9 s on 16 vCPUs (AMD EPYC).", "Our DFT code, HSE06 single point with band energies (44 atoms, 18 k-points, bands at 2 k-points): 5.4 min on 32 vCPUs (AMD EPYC).", "Our DFT code, r²SCAN single point with band energies (44 atoms, 36 k-points, bands at 4 k-points): 13 s on 16 vCPUs (AMD EPYC).", "Our DFT code, r²SCAN DFPT Γ-point phonons, permittivity and Born charges with their ground state (44 atoms, 20 k-points, further k-points of its own for the field's response): 2.6 min on 16 vCPUs (AMD EPYC).", "pydefect, finite-size charge corrections, 59 runs: 2 to 4 s each on 4 vCPUs, summing to 2.3 min.", "Its runs, timed or not, include those on the perfect crystal, and any on an element, but not those behind its hull of competing phases."]}}